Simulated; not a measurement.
{"formula": "Cs2NaAl3F12", "space_group": "R-3m", "property": "Raman spectrum", "method": {"name": "harmonic modes at Γ, from force constants, Born charges and Raman tensors by perturbation theory in r²SCAN, with Placzek's formula for a powder's areas at 532 nm and 300 K, off resonance", "program": "The DFT code, with our own scripts for the modes, their symmetries and their areas", "known_error": "In our tests on 40 insulators, half of 110 measured Raman lines were met within 1.4%, and nine in ten within 7%; the line of largest area was the one that is measured strongest in 8 of 10 crystals (whose spectra we took from memory), and no efficiency was set against a measured one."}, "notes": ["Strongest means of largest area. Widths aren't calculated, and a narrow line may stand taller.", "Only a few kinds of bond are examined in naming a mode's motion, so it may also stretch others.", "Wavevectors q are in the reciprocal axes of the conventional cell.", "The remaining notes are on the crystal's structure and ground state.", "The gap of a halide in r²SCAN is typically 25 to 35% too narrow, by our tests."], "caution": "Some of these results are doubtful; see the notes after them.", "structure": {"cell": {"a": 7.026, "c": 18.229}, "sites": [["Cs", "6c", 0, 0, 0.3785], ["Na", "3a", 0, 0, 0], ["Al", "9d", 0.5, 0, 0.5], ["F", "18h", 0.1251, 0.8749, 0.173], ["F", "18h", 0.1545, 0.8455, 0.9295]], "relaxed_in": "r²SCAN", "starting_structure": "a measured one from the Crystallography Open Database"}, "values": {"lines_allowed_by_symmetry": 12, "strongest_line_cm-1": 533, "strongest_line_percent_of_area": 60, "strongest_line_efficiency_1e-9_per_cm_per_sr": 7.1, "total_efficiency_1e-9_per_cm_per_sr": 12, "lines": [{"frequency_cm-1": 44, "symmetry": "Eg", "area_percent_of_strongest": null, "kinetic_energy_and_motion": "Cs 72%, F 28%"}, {"frequency_cm-1": 62, "symmetry": "A1g", "area_percent_of_strongest": "<1", "kinetic_energy_and_motion": "Cs 96%"}, {"frequency_cm-1": 72, "symmetry": "Eg", "area_percent_of_strongest": 6, "kinetic_energy_and_motion": "F 73%, Cs 27%"}, {"frequency_cm-1": 128, "symmetry": "A1g", "area_percent_of_strongest": 4, "kinetic_energy_and_motion": "F 96%"}, {"frequency_cm-1": 219, "symmetry": "Eg", "area_percent_of_strongest": 3, "kinetic_energy_and_motion": "F 100%"}, {"frequency_cm-1": 239, "symmetry": "Eg", "area_percent_of_strongest": 32, "kinetic_energy_and_motion": "F 100%"}, {"frequency_cm-1": 352, "symmetry": "Eg", "area_percent_of_strongest": 1, "kinetic_energy_and_motion": "F 100%"}, {"frequency_cm-1": 357, "symmetry": "A1g", "area_percent_of_strongest": 3, "kinetic_energy_and_motion": "F 100%"}, {"frequency_cm-1": 378, "symmetry": "A1g", "area_percent_of_strongest": 13, "kinetic_energy_and_motion": "F 100%"}, {"frequency_cm-1": 443, "symmetry": "Eg", "area_percent_of_strongest": 4, "kinetic_energy_and_motion": "F 100%; stretches Al–F"}, {"frequency_cm-1": 533, "symmetry": "A1g", "area_percent_of_strongest": 100, "kinetic_energy_and_motion": "F 100%; stretches Al–F"}, {"frequency_cm-1": 624, "symmetry": "Eg", "area_percent_of_strongest": "<1", "kinetic_energy_and_motion": "F 100%; stretches Al–F"}], "optical_modes_by_where_symmetry_allows_them": {"Raman": "5A1g + 7Eg", "infrared": "7A2u + 10Eu", "neither Raman nor infrared": "3A1u + 2A2g"}, "mean_electronic_permittivity": 2.02}, "ground_state": {"method": "r²SCAN", "program": "dft", "energy_above_hull_meV_per_atom": 0, "magnetic_order": "none"}, "notes_on_the_results": {"notes": ["Its lines under 50 cm⁻¹ aren't counted among the strongest, in the shares or in the efficiencies. They lie close to the laser's own line, and their areas go nearly as the inverse square of an unsure frequency. As calculated, and in percent of the strongest line above 50 cm⁻¹, the area is 1 at 44 cm⁻¹.", "In the vibration at 533 cm⁻¹, with the largest move of an atom taken as 0.1 Å, the first-order changes of length include 0.00 to +0.10 Å for Al–F (1.76 to 1.83 Å long, and changing most at 1.76), −0.07 Å for Na–F (2.28 Å long) and −0.06 to −0.01 Å for Cs–F (3.03 to 3.55 Å long, and changing most at 3.03).", "For the three strongest lines above 50 cm⁻¹, the sites with at least 15% of the kinetic energy are: F2 (98%) in the A1g line at 533 cm⁻¹; F2 (98%) in the Eg line at 239 cm⁻¹; F1 (71%) and F2 (29%) in the A1g line at 378 cm⁻¹. An element's sites are numbered in the structure's order.", "Its harmonic spectrum, by frozen waves, has a mode of 12i cm⁻¹ at q = (0, 0, 3/2), so the crystal may distort at 0 K, and all of this is for the undistorted structure."]}, "run_times": {"this_property": ["r²SCAN DFPT Γ-point phonons, permittivity and Born charges with their ground state (18 atoms, 50 k-points, further k-points of its own for the field's response): 28 s on 16 vCPUs (AMD EPYC).", "r²SCAN DFPT Raman tensors and χ⁽²⁾ with their ground state (18 atoms, 3×3×3 k-mesh, further k-points of its own for the field's response): 25 s on 16 vCPUs (AMD EPYC).", "Together these used 14 vCPU-minutes."]}}